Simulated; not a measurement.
{"formula": "Ag2Ga2SeS3", "space_group": "C2", "property": "point defect", "of": {"defect": "Ag vacancy"}, "method": {"name": "r²SCAN supercell at one k-point, searched from several starting structures in PBEsol, corrected for its size, and set against HSE06's band edges", "program": "VASP 6.6.1, with our DFT code for the band edges and the permittivity, and pydefect 0.10.1 for the correction", "known_error": "This sort of defect wasn't checked systematically, but donors' levels deeper than 0.1 eV were 0.4 eV from measured ones on average, and anion vacancies' 0.6 eV; formation energies were 0.5 eV off for Schottky and Frenkel pairs, nearly all in halides, and a like calculation of neutral oxygen vacancies was 0.8 eV off."}, "notes": ["Charges from +1 to −1 were calculated, in a supercell of 48 atoms whose images lie 10.6 Å apart. There, at one mean-value k-point, away from Γ, VASP relaxed six defect structures with PBEsol, and then, with r²SCAN, the best at each charge that the defect held. A relaxation stops, often at its first step in the second functional, once it is predicted to gain under 4 meV more in the first or 8 meV in the second, and that gain is counted. One that runs out of steps may have up to 50 meV left. The size correction (after Kumagai and Oba) uses a static permittivity of 9.4 to 9.6 by axis.", "The remaining notes are on the crystal's structure and ground state.", "r²SCAN puts Cu's and Ag's filled d levels too high, so such a compound's gap is typically 0.6 to 1.1 eV too narrow, and can close."], "values": {"host_band_gap_eV": 2.03, "stable_charges": [0, -1], "transition_levels": [{"charges": "0/-1", "above_valence_band_eV": 0.08, "below_conduction_band_eV": 1.95, "kind": "shallow acceptor"}], "formation_energy_with_fermi_level_at_valence_band_top_eV": {"0": 1.02, "-1": 1.1}, "formation_energy_with_fermi_level_in_mid_gap_eV": 0.09, "growth_for_these_energies": {"favours_the_defect": "most", "chemical_potentials_from_elements_at_0_K_eV": {"Ag": -0.41}, "in_equilibrium_with": ["elemental Se", "solid AgGaS₂ from the Materials Project", "solid Ga₂SeS₂ (structure by analogy)"]}, "opposite_growth": {"chemical_potentials_from_elements_at_0_K_eV": {"Ag": 0.0}, "in_equilibrium_with": ["elemental Ag"], "adds_to_formation_energy_eV": 0.41}}, "structure": {"cell": {"a": 11.988, "b": 5.763, "c": 5.877, "beta": 118.54}, "sites": [["Ag", "4c", 0.135, 0, 0.871], ["Ga", "4c", 0.126, 0.4825, 0.3803], ["Se", "2a", 0, 0.7101, 0], ["S", "2b", 0, 0.2732, 0.5], ["S", "4c", 0.249, 0.2322, 0.2919]], "relaxed_in": "r²SCAN", "starting_structure": "a calculated one from the Materials Project"}, "ground_state": {"method": "r²SCAN", "program": "our DFT code", "energy_above_hull_meV_per_atom": 3, "magnetic_order": "none"}, "notes_on_the_results": {"notes": ["Aligned by the mean electrostatic potential, HSE06's valence-band top lies 0.45 eV below r²SCAN's, and its conduction-band bottom 0.22 eV above r²SCAN's, whose gap is 1.36 eV with the supercell's settings. Unless it is said below, a deep level stays put while those edges move, so its depth changes by that edge's shift.", "The level (0/−1) is shallow: no deeper state of its hole was found by a search that began in PBEsol, and a hydrogen-like model with a calculated band mass of 0.55 free-electron masses binds it by roughly 0.083 eV.", "At a charge of −1, its 3 nearest S (at first 2.55 Å away) move about 0.1 Å inwards, and its nearest Se (at first 2.68 Å away) moves about 0.2 Å inwards.", "These energies put the crystal 3 meV per atom above its competing phases of other formulas, which is within the functional's error, so it is taken as level with them, which narrows the chemical potentials' range or fixes them.", "With the Fermi level less than 0.93 eV below the conduction-band bottom its energy is below zero, so it would form until it had pushed the Fermi level back."]}, "run_times": {"this_property": ["Our DFT code, r²SCAN single point (8 atoms, 60 k-points): 12 s on 4 vCPUs (AMD EPYC).", "Our DFT code, HSE06 single point with band energies (8 atoms, 100 k-points, bands at 3 k-points): 99 s on 16 vCPUs (AMD EPYC).", "Our DFT code, r²SCAN single point with band energies (8 atoms, 5×5×5 k-mesh, bands at 4 k-points): 16 s on 4 vCPUs (AMD EPYC).", "Our DFT code, r²SCAN DFPT Γ-point phonons, permittivity and Born charges with their ground state (8 atoms, 128 k-points, 726-point k-mesh for the density and further k-points of its own for the field's response): 2.3 min on 16 vCPUs (AMD EPYC).", "pydefect, finite-size charge corrections, 6 runs: 2 to 3 s each on 4 vCPUs (AMD EPYC), summing to 17 s.", "Its runs, timed or not, include those on the perfect crystal, and any on an element, but not those behind its hull of competing phases."]}}